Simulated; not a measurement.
{"formula": "Lu2Ni2In", "space_group": "P4/mbm", "property": "orbital make-up of the electronic states", "method": {"name": "r²SCAN, with Löwdin's projections of the states", "program": "our DFT code", "known_error": "In our tests on 61 crystals, our DFT code and VASP agreed within 0.05 eV on a centre and 1 point on a share nine times in ten, but another choice of orbitals often changes a share by 10 to 60% of itself, and typically moves a centre by 0.1 eV, or by 0.3 for an early metal's d and 0.7 for a metal's p."}, "notes": ["Our DFT code projects the states on free atoms' orbitals, made orthogonal by Löwdin's method, and our own script averages over energy, so counts and shares are approximate.", "A shell's centre is the mean energy of the middle 80% of its filled states, over all its element's atoms, and its marks are the means around their 10% and 90% points. Its count includes its share of the bonds, so a formally empty shell has one too.", "Energies are from the Fermi level, and states are counted down to −12 eV, or −17 for Lu 5d, In 5s and In 5p. A shell may have gaps between its marks, so its centre is a mean and needn't be a level. Weight in a distant band can pull a mark far out, and the centre too.", "Densities of states are of both spins, and are converged to about 5%, except beside narrow peaks and in dips. Those at the Fermi level are averaged over about 0.1 eV, so beside a steep edge they take in its tail.", "The rest of the states lies in shells that aren't named, such as most elements' outer s, or in no orbital, as between the atoms. Most metals' empty p shells aren't projected on, so their neighbours' counts and shares take in part of that weight.", "The d shell of Lu is wide enough to take in part of the neighbours' states, so its weight in the filled states and at the Fermi level can be too high.", "r²SCAN puts Lu's filled 4f levels too high, so their centre is too shallow.", "These states are calculated without spin–orbit coupling, which would split In 5p and Lu 4f.", "The remaining notes are on the crystal's structure and ground state.", "A real form can lie above another if it is made at high pressure or temperature. DFT can also misrank two forms, as r²SCAN puts rutile above anatase, and hcp Co above bcc."], "values": {"filled_shells": {"Lu 5d": {"electrons_per_atom": 2.3, "centre_eV": -2.41, "lower_mark_eV": -5.2, "upper_mark_eV": -0.4}, "Lu 4f": {"electrons_per_atom": 14.0, "centre_eV": -4.62, "lower_mark_eV": -4.7, "upper_mark_eV": -4.6}, "Ni 3d": {"electrons_per_atom": 8.9, "centre_eV": -1.78, "lower_mark_eV": -2.7, "upper_mark_eV": -0.9}, "In 5s": {"electrons_per_atom": 1.1, "centre_eV": -6.12, "lower_mark_eV": -7.7, "upper_mark_eV": -2.6}, "In 5p": {"electrons_per_atom": 2.4, "centre_eV": -2.61, "lower_mark_eV": -5.4, "upper_mark_eV": -0.4}}, "states_at_the_fermi_level_per_eV_per_atom": 0.53, "mean_states_per_eV_per_atom_in_ranges_from_the_fermi_level": {"−1.5 to 0 eV": 1.21, "−0.3 to 0 eV": 0.7, "0 to 0.3 eV": 0.59, "0 to 1.5 eV": 0.52}, "shares_at_the_fermi_level_percent": {"Lu 5d": 35, "Ni 3d": 29, "In 5p": 21, "In 5s": 1, "the rest": 13}, "states_at_the_fermi_level_per_eV_per_atom_of_its_element": {"Lu 5d": 0.47, "Lu 4f": 0.004, "Ni 3d": 0.39, "In 5s": 0.028, "In 5p": 0.56}}, "structure": {"cell": {"a": 7.257, "c": 3.525}, "sites": [["Lu", "4g", 0.1744, 0.6744, 0], ["Ni", "4h", 0.3804, 0.8804, 0.5], ["In", "2b", 0, 0, 0.5]], "relaxed_in": "r²SCAN", "starting_structure": "a calculated one from the Materials Project"}, "ground_state": {"method": "r²SCAN", "program": "our DFT code", "energy_above_hull_meV_per_atom": 28, "magnetic_order": "none"}, "notes_on_the_results": {"notes": ["Within 1.5 eV of the Fermi level the density of states, per eV and atom and averaged over about 0.1 eV, is highest (2.68) at −1.30 eV. It stays above half of that from −1.48 to −0.93 eV. Within 1.5 eV of the Fermi level it is lowest (0.35) at +1.15 eV.", "The remaining notes are on the crystal's structure and ground state.", "The crystal lies 28 meV per atom above another structure of this formula, one from the Materials Project in space group Cmmm."]}, "run_times": {"this_property": ["Our DFT code, r²SCAN single point with density of states (10 atoms, 250 k-points, 1,539-point k-mesh for the density of states): 18 s on 16 vCPUs (AMD EPYC)."]}}